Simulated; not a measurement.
{"material": "amorphous Hf₄₉Al₄₀Zn₁₁ oxide", "nominal_atomic_percent": {"Al": 14.87, "Hf": 18.22, "O": 62.83, "Zn": 4.09}, "how_its_cells_were_made": "The learned potential PET-MAD-S 1.6 cooled 6 melts of about 99 atoms (starting temperature 4100 to 4400 K) at 90 to 96 K/ps, with its pressure corrected to DFT's, to 45% of their starting temperature, and then to 300 K in a few ps. VASP, in r²SCAN+rVV10 without spin, then relaxed each glass's atoms and volume at 0 K. Springs kept the hot anions from pairing. So fast a quench leaves more disorder than a real glass has, and the composition may really crystallise or unmix.", "cell": "Number 6 of 6. One cell's values scatter about the glass's.", "atoms_in_the_cell": {"Al": 14, "Hf": 18, "O": 61, "Zn": 4}, "structure": {"method": "A learned potential's quench, last relaxed in r²SCAN+rVV10 by our DFT code.", "cubic_cell_side_angstrom": 10.307, "positions_angstrom": {"Al": [[4.61, 7.77, 7.1], [0.88, 1.19, 4.64], [9.09, 5.53, 6.06], [1.08, 4.26, 3.83], [5.37, 9.73, 10.15], [6.56, 6.96, 1.38], [2.98, 0.7, 2.18], [4.25, 8.27, 2.37], [0.87, 2.2, 1.14], [9.77, 4.45, 0.85], [0.09, 9.64, 2.07], [1.19, 6.42, 7.18], [3.66, 5.45, 8.57], [3.5, 2.62, 9.7]], "Hf": [[6.78, 2.71, 0.62], [5.17, 2.77, 4.06], [10.04, 0.53, 9.05], [6.13, 5.99, 4.3], [5.96, 3.31, 7.45], [1.59, 6.77, 2.4], [2.97, 0.3, 7.51], [6.78, 10.27, 2.5], [8.75, 7.98, 4.31], [7.06, 5.85, 8.92], [1.47, 8.56, 5.03], [2.53, 8.39, 9.88], [8.32, 0.71, 5.59], [9.16, 3.53, 8.39], [9.75, 7.19, 9.98], [4.14, 5.01, 1.58], [7.87, 8.6, 7.71], [8.56, 3.35, 3.37]], "O": [[7.64, 1.82, 2.29], [0.85, 8.41, 0.9], [6.54, 9.64, 8.86], [7.77, 7.13, 0.12], [10.2, 7.24, 5.86], [0.1, 0.65, 0.79], [5.94, 0.77, 0.83], [7.47, 2.07, 6.9], [2.79, 2.17, 8.15], [1.49, 9.83, 8.6], [5.41, 9.12, 3.48], [3.79, 7.22, 8.67], [0.26, 8.12, 3.31], [8.77, 6.91, 8.05], [4.04, 1.22, 3.44], [4.85, 6.8, 5.61], [1.59, 2.88, 4.88], [0.1, 4.88, 7.14], [3.15, 7.0, 1.08], [1.18, 7.01, 8.9], [3.41, 9.55, 1.34], [3.89, 9.82, 9.21], [0.1, 2.1, 7.63], [2.11, 0.2, 5.65], [7.78, 6.5, 5.35], [2.27, 4.78, 2.32], [2.65, 1.94, 0.88], [9.19, 5.16, 9.61], [5.23, 3.32, 1.82], [5.23, 5.06, 7.93], [10.3, 6.03, 1.39], [7.17, 3.79, 9.22], [2.59, 5.13, 7.17], [8.62, 9.51, 2.64], [6.58, 1.02, 4.41], [1.32, 0.55, 2.95], [9.47, 1.91, 4.48], [7.83, 4.61, 7.1], [4.4, 4.62, 3.99], [3.4, 4.38, 9.96], [1.63, 5.91, 4.36], [9.19, 9.06, 9.41], [0.31, 3.23, 10.14], [8.14, 4.11, 1.51], [7.48, 6.99, 2.96], [8.86, 0.06, 7.42], [5.76, 8.55, 1.11], [5.08, 6.6, 2.6], [9.64, 4.69, 4.46], [2.82, 8.17, 3.53], [5.76, 5.69, 0.34], [6.25, 7.39, 7.77], [0.2, 3.33, 2.38], [4.52, 9.53, 6.66], [2.39, 7.7, 6.54], [10.1, 9.9, 5.03], [4.79, 2.62, 6.0], [8.43, 1.79, 9.64], [7.62, 9.08, 5.61], [5.21, 2.31, 9.18], [6.87, 4.03, 4.25]], "Zn": [[4.88, 10.17, 4.93], [3.29, 5.65, 5.31], [7.13, 1.01, 8.48], [1.56, 3.33, 6.87]]}}, "density": {"method": "The volume that VASP's r²SCAN+rVV10 gave after the learned potential's quench.", "known_error": "It was 4% from the measured density (root mean square) in 45 oxide glasses and dense films.", "g_per_cm3": 7.32}, "thermal_conductivity": {"method": "Calculated by the harmonic theory of Allen and Feldman, in r²SCAN+rVV10 without spin, by our plane-wave PAW DFT code. That relaxed the cell's atoms again at its volume, to 0.003 eV/Å, and found its force constants by perturbation theory, at 500 eV and Γ. They were interpolated to 4×4×4 wavevectors, with the long-ranged forces of the Born charges. A mode's diffusivity sums its couplings to the others by the heat flux, and we gave that sum's delta function a Gaussian's standard deviation of 1.3 meV, which is four spacings of the lower half of the modes. The modes have Bose–Einstein statistics, and the structure is frozen at every temperature. Anharmonicity, the long free paths of sound waves, any electrons' heat and a film's interfaces are left out.", "known_error": "It usually reads low, and it failed its check on films. For about 55 bulk oxide glasses at room temperature, it gave a median 0.8 of the measured value, and 0.65 to 1.1 for eight in ten. About a quarter of those were measured as diffusivities, which we multiplied by our own heat capacities. For 19 oxide and nitride films the median was 0.8 too, but that range was 0.5 to 1.6, and it predicted the changes between one laboratory's films no better than assuming none. In–Zn and In–Ga–Zn oxides read 0.45 to 0.75, and no oxide of Hf or Zr could be checked. Other temperatures are nearly unchecked, and the cold values can be much lower still, as Si₃N₄'s was at 100 K.", "at_300_k_w_per_m_k": 0.875, "along_x_y_and_z_at_300_k_w_per_m_k": [0.854, 0.945, 0.826], "by_temperature_w_per_m_k": {"100 K": 0.381, "150 K": 0.555, "200 K": 0.694, "250 K": 0.798, "300 K": 0.875, "400 K": 0.974, "500 K": 1.03, "600 K": 1.06}}, "dielectric_response": {"method": "Perturbation theory in r²SCAN+rVV10 by our DFT code, on a shifted 2×2×2 mesh, with the ions' part from the harmonic modes at Γ. One soft mode can dominate that part in a cell.", "known_error": "These weren't themselves checked against measurements. In 356 oxide cells both constants were a median 2% above those of a method in VASP, whose static constant erred by about 25% against measured oxides. That one was 1.6 to 1.8 times too high for five of nine films with much La or Zr, and only 0.4 to 0.6 of the four highest measured constants, those of Nb₂O₅, SrTa₂O₆, LaLuO₃ and a bismuth borate.", "electronic_dielectric_constant": 3.86, "static_dielectric_constant": 15.4, "mean_born_charges_e": {"Al": 3.07, "Hf": 4.73, "O": -2.24, "Zn": 2.14}}, "run_times": ["r²SCAN+rVV10 relaxation, perturbation theory with a field and Allen–Feldman sums in our DFT code (97 atoms): 599 s on 16 vCPUs (AMD EPYC)."]}